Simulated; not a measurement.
{"material": "amorphous SiO₂/largely crystalline HfO₂ with an oxide layer of Sm, at 3.6×10¹⁴ cations/cm²", "family": "thinner and thicker dipole layers between amorphous silica and largely crystalline hafnia", "design": {"dopant": "Sm", "codopant": null, "share": 50, "cations": 4}, "added_cations_1e14_per_cm2": {"Sm": 3.63}, "method": "Learned potentials made this structure. NEP89 quenched the two films, and PET-MAD relaxed them, and then, with every mass set to 25 u, melted the middle of the stack at 5000 K, held it at 3200 K for 4.5 ps, cooled it to 1400 K in 9 ps and then to 100 K, and relaxed it. r²SCAN in our DFT code at 500 eV (PAW, Γ point, dipole correction) then relaxed it for up to 12 steps, towards 0.12 eV/Å. Atoms tagged 0 stayed where the potentials put them, and those tagged 2 moved as one body. The undoped stacks' and crystalline oxides' values were calculated beforehand in our DFT code, with the same PAW files. A threshold shift is the vacuum step of a blank, which is the same stack with a layer of HfO₂, less this stack's. The learned potential is poor for open 4f shells, so it melted Y in place of Sm, and only the DFT relaxation tells the two apart. There Sm is trivalent, with its 4f electrons held in the core, so their levels are left out of the gap. The blank's layer has as many cations as this one. What HSE06 adds to the blank is taken from a blank with eight. No cell was tested for whether bonds still join the silica to the hafnia.", "check_against_measurements": {"summary": "At these doses this method failed its check, on La, Al and Y. With 4 cations their shifts from the blank were 0.165 V off (root mean square), where predicting no shift gives 0.166, and with 12 they were 0.37 V off, against 0.29. From the stack with no layer, which wasn't the check's zero, they were 0.05 and 0.20 V off. At both doses the three came out in the measured order, and differences between them were 0.04 and 0.31 V off, against 0.26 and 0.47 for predicting none. The measured values were interpolated or scaled from other doses. The other elements, and the gap, thickness and energy, are unchecked.", "properties": {}}, "limits": "There is no silicon channel, gate metal or fixed charge, and the layer was put at the interface by hand. The potentials have no explicit long-range electrostatics. PET-MAD's energies favour large dipoles more than r²SCAN's do, so it probably exaggerates differences between layers. The slab's free faces can set its gap. The melt's height is fixed by an assumed volume for each oxide, which the added thickness mostly repeats.", "caution": "Some of these results are doubtful; see the notes after them.", "zero_of_the_shifts": "The blank only adds HfO₂ to HfO₂, which should shift nothing, yet its vacuum step lies 0.21 ± 0.05 V from that of the stack with no layer, for an unknown cause. So the zero of these shifts is unsure by about that much, and those from the blank were mostly more negative than the measured ones.", "cells": 128, "threshold_shift_V": {"mean": -0.344, "standard_error": 0.074}, "added_thickness_angstrom": {"mean": 1.385, "standard_error": 0.022}, "slab_gap_r2SCAN_plus_HSE06_opening_eV": {"mean": 4.98, "standard_error": 0.046}, "energy_per_cation_from_crystalline_oxide_eV": {"mean": -0.278, "standard_error": 0.066}, "single_cells_shifts_V": [-2.15, -0.3, 0.55, -0.14, -0.7, 0.59, -0.64, 1.0, -0.19, -1.2, 0.35, -0.24, -0.62, -0.27, -0.23, 0.34, -0.41, 0.48, 1.04, -0.64, -1.08, 0.28, -1.43, 0.14, -0.15, -0.62, -0.75, -0.51, -0.86, -0.5, -0.32, -0.76, -0.11, -0.18, -0.04, -0.53, -0.53, -0.9, 0.89, 0.73, -0.79, -0.04, 0.2, 1.3, 0.19, -1.18, -1.41, -0.92, -1.89, 0.18, -0.33, -1.77, 1.44, 0.27, -0.6, 0.05, -1.87, 0.15, -1.55, 0.66, -1.18, -0.14, -1.12, -1.62, -0.76, 0.12, -0.43, -1.52, 0.41, 1.13, -0.63, -0.29, 1.66, -0.32, -0.07, -0.05, -1.53, 0.22, 0.24, 0.15, -1.11, 0.44, -0.34, -1.13, 0.04, 1.18, -0.61, -1.49, 0.08, 0.18, -0.01, -0.05, -1.6, 0.7, -1.21, 1.27, -0.94, 0.39, -1.08, -1.08, -0.57, -0.92, 0.69, 0.99, -0.07, -1.49, -0.45, -0.24, 0.63, -0.58, 0.88, -0.79, -1.41, -0.74, -0.75, 0.01, -1.98, 0.12, 0.29, -1.55, -0.42, -1.89, 0.1, -1.18, -0.06, -2.23, 1.08, -0.89], "report": "Means over 128 cells, each ± its standard error. Learned potentials melted, quenched and relaxed them, and r²SCAN relaxed their middles further.\nThreshold shift from the blank: −0.34 ± 0.07 V. Single cells scatter by 0.83 V, with quartiles of −0.91, −0.31 and +0.18 V.\nThat is a dipole of −0.25 ± 0.05 D for each added cation, counted positive where the hafnia's side is positive.\nFrom the stack with no layer, the shift would be −0.13 ± 0.07 V. At this dose that zero came nearer the measurements, on the three elements that were compared.\nFormal ionic charges on the same atoms, with no electronic screening, would give −0.65 ± 0.32 V from the blank.\nIn 4 of the cells, HSE06 at fixed atoms moves the shift by −0.01 ± 0.00 V. That isn't included.\nNo measured shift was compared for Sm.\nSm: effective coordination number 5.2, with Sm–O bonds of 2.32 Å. Of its oxygens, 50% also bind Si and 65% Hf. Its depths have a standard deviation of 1.5 Å.\nAgainst the stack with no layer, Si–O–Si bridges change by −1.6 ± 0.2 a cell, and oxygens on just one Si by +3.2 ± 0.4. Against the blank, whose HfO₂ itself opens about two bridges, they change by −0.0 ± 0.2 and +0.1 ± 0.4.\nThickness added to the stack with no layer: +1.39 ± 0.02 Å. The melt was held 1.42 Å taller, by an assumed 39.2 Å³ for each added cation with its oxygen, so this thickness mostly repeats an input.\nGap of the whole slab: 4.98 ± 0.05 eV, against 5.13 in the blank. It is r²SCAN's mean of 3.94 eV, plus the 1.03 eV that HSE06 adds in 4 of the cells.\nIn r²SCAN the highest filled state lies 95% on O, with 33% in the two unmelted outer layers. In r²SCAN the lowest empty state lies 47% on O, 44% on Hf, 5% on Si, with 58% in the two unmelted outer layers. A state's shares are as our DFT code divides it among the atoms, and another division would give other shares.\nEnergy to take in a cation from Sm₂O₃ (space group 206, relaxed in r²SCAN in VASP): −0.28 ± 0.07 eV. It includes what the fast quench leaves in the glass.\nThe learned potential is poor for open 4f shells, so it melted Y in place of Sm, and only the DFT relaxation tells the two apart. There Sm is trivalent, with its 4f electrons held in the core, so their levels are left out of the gap.\nThe blank's layer has as many cations as this one. What HSE06 adds to the blank is taken from a blank with eight. No cell was tested for whether bonds still join the silica to the hafnia.\nr²SCAN's root mean square force on the melted atoms was 0.47 eV/Å before it relaxed them. The largest force left in a cell has a median of 0.11 eV/Å, and is at most 3.36.", "notes_on_the_results": {"known_limit": "Where our DFT code holds a lanthanide's 4f shell in the core, it uses pslibrary's PAW files with an added f projector. That projector was set by agreement with VASP, so a repeat in VASP isn't wholly independent. "}, "run_times": ["melt and quench of 2 cells with the learned potential PET-MAD, 64 runs (154 atoms): 2,962 to 6,970 s each on 4 vCPUs (AMD EPYC).", "r²SCAN relaxation in our DFT code, 128 runs (154 atoms): 125 to 928 s each on 16 vCPUs (AMD EPYC, Intel Xeon).", "HSE06 single point in our DFT code, 4 runs (154 atoms): 391 to 704 s each on 16 vCPUs (AMD EPYC, Intel Xeon)."]}